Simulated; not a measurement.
{"formula": "WTeSe", "space_group": "C2/m", "property": "orbital make-up of the electronic states", "method": {"name": "r²SCAN+rVV10, with Löwdin's projections of the states", "program": "our DFT code", "known_error": "In our tests on 61 crystals, our DFT code and VASP agreed within 0.05 eV on a centre and 1 point on a share nine times in ten, but another choice of orbitals often changes a share by 10 to 60% of itself, and typically moves a centre by 0.1 eV, or by 0.3 for an early metal's d and 0.7 for a metal's p."}, "notes": ["Our DFT code projects the states on free atoms' orbitals, made orthogonal by Löwdin's method, and our own script averages over energy, so counts and shares are approximate.", "A shell's centre is the mean energy of the middle 80% of its filled states, over all its element's atoms, and its marks are the means around their 10% and 90% points. Its count includes its share of the bonds, so a formally empty shell has one too.", "Energies are from the Fermi level, and states are counted down to −17 eV. A shell may have gaps between its marks, so its centre is a mean and needn't be a level. Weight in a distant band can pull a mark far out, and the centre too.", "Densities of states are of both spins, and are converged to about 5%, except beside narrow peaks and in dips. Those at the Fermi level are averaged over about 0.1 eV, so beside a steep edge they take in its tail.", "The rest of the states lies in shells that aren't named, such as most elements' outer s, or in no orbital, as between the atoms. Most metals' empty p shells aren't projected on, so their neighbours' counts and shares take in part of that weight.", "These states are calculated without spin–orbit coupling, which would split Se 4p, Te 5p and W 5d."], "caution": "The crystal's structure or ground state is in some doubt; see the notes after the results.", "structure": {"cell": {"a": 15.1, "b": 3.351, "c": 6.243, "beta": 114.61}, "sites": [["W", "4i", 0.2428, 0, 0.316], ["Te", "4i", 0.1385, 0, 0.8187], ["Se", "4i", 0.386, 0, 0.7168]], "relaxed_in": "r²SCAN+rVV10", "starting_structure": "a calculated one from the Alexandria database"}, "values": {"filled_shells": {"W 5d": {"electrons_per_atom": 5.0, "centre_eV": -3.29, "lower_mark_eV": -7.5, "upper_mark_eV": -1.2}, "Te 5s": {"electrons_per_atom": 1.8, "centre_eV": -11.63, "lower_mark_eV": -12.7, "upper_mark_eV": -7.4}, "Te 5p": {"electrons_per_atom": 4.2, "centre_eV": -3.28, "lower_mark_eV": -6.0, "upper_mark_eV": -1.1}, "Se 4p": {"electrons_per_atom": 4.2, "centre_eV": -4.19, "lower_mark_eV": -6.3, "upper_mark_eV": -1.9}}, "states_at_the_fermi_level_per_eV_per_atom": 0.23, "mean_states_per_eV_per_atom_in_ranges_from_the_fermi_level": {"−1.5 to 0 eV": 0.4, "−0.3 to 0 eV": 0.13, "0 to 0.3 eV": 0.29, "0 to 1.5 eV": 0.37}, "shares_at_the_fermi_level_percent": {"W 5d": 46, "Te 5p": 40, "Se 4p": 9, "Te 5s": 1, "the rest": 4}, "states_at_the_fermi_level_per_eV_per_atom_of_its_element": {"W 5d": 0.32, "Te 5s": 0.004, "Te 5p": 0.27, "Se 4p": 0.065}}, "ground_state": {"method": "r²SCAN+rVV10", "program": "our DFT code", "energy_above_hull_meV_per_atom": 16, "magnetic_order": "none"}, "notes_on_the_results": {"notes": ["Within 1.5 eV of the Fermi level the density of states, per eV and atom and averaged over about 0.1 eV, is highest (0.77) at the lower end of that range. Within 1.5 eV of the Fermi level it is lowest (0.096) at −0.30 eV.", "The remaining notes are on the crystal's structure and ground state.", "Learned potentials relaxed some other structures of this formula and put them higher, and DFT didn't calculate them, so one may still be lower."]}, "run_times": {"this_property": ["Our DFT code, r²SCAN+rVV10 single point with density of states (6 atoms, 726 k-points, 4,800-point k-mesh for the density of states): 49 s on 16 vCPUs (AMD EPYC)."]}}